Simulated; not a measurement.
{"formula": "(VO)2(C10H10N2)F6·2H2O", "space_group": "P-1", "property": "a calculation that gave no result", "of": {"calculation": "magnetocrystalline anisotropy", "settings": {"functional": "r2SCAN", "self-consistent": false}}, "method": {"name": "magnetocrystalline anisotropy, for the crystal as relaxed in r²SCAN+rVV10", "program": "dft"}, "notes": ["The remaining notes are on the crystal's structure and ground state.", "Without a U, the gap in r²SCAN+rVV10 of a compound with moments on an open d shell can be several times too narrow.", "r²SCAN+rVV10 can choose the wrong magnetic order, or give one to a crystal that really has none."], "caution": "The crystal's structure or ground state is in some doubt; see the notes after the results.", "structure": {"cell": {"a": 5.456, "b": 7.158, "c": 9.331, "alpha": 101.96, "beta": 98.72, "gamma": 95.44}, "sites": [["N", "2i", 0.0148, 0.1631, 0.221], ["H", "2i", 0.0255, 0.0613, 0.2866], ["H", "2i", 0.1077, 0.2355, 0.5758], ["H", "2i", 0.2704, 0.7223, 0.6851], ["H", "2i", 0.2505, 0.3993, 0.5061], ["H", "2i", 0.2968, 0.477, 0.8387], ["H", "2i", 0.3076, 0.2889, 0.9613], ["H", "2i", 0.3047, 0.0562, 0.1271], ["V", "2i", 0.4152, 0.794, 0.3723], ["C", "2i", 0.0034, 0.4281, 0.0464], ["C", "2i", 0.1511, 0.711, 0.7663], ["C", "2i", 0.1609, 0.577, 0.853], ["C", "2i", 0.1751, 0.2939, 0.0371], ["C", "2i", 0.1773, 0.1636, 0.1267], ["O", "2i", 0.2563, 0.2749, 0.5354], ["O", "2i", 0.4359, 0.719, 0.2006], ["F", "2i", 0.0861, 0.8742, 0.345], ["F", "2i", 0.2598, 0.5844, 0.4348], ["F", "2i", 0.4246, 0.9441, 0.6025]], "relaxed_in": "r²SCAN+rVV10", "starting_structure": "a measured one from the Crystallography Open Database"}, "ground_state": {"method": "r²SCAN+rVV10", "program": "dft", "energy_above_hull_meV_per_atom": 145, "magnetic_order": "ferromagnetic", "kind_of_order_is_decided_in_this_method": false}, "notes_on_the_results": {"notes": ["The anisotropy is not settled, since second variation couldn't be solved, and self-consistent runs alone aren't made for an order of so low a symmetry. The finest k-mesh has 60 points, with a smearing of 0.05 eV.", "The remaining notes are on the crystal's structure and ground state.", "The magnetic order is undecided, since the lowest states are too close to rank with confidence."]}, "run_times": {"this_calculation": ["r²SCAN single point with force-theorem magnetic anisotropy, stopped by an error (38 atoms, 60 k-points, spin-polarised): 77 s on 16 vCPUs (AMD EPYC).", "r²SCAN single point (38 atoms, 60 k-points, spin-polarised): 43 s on 16 vCPUs (AMD EPYC).", "pymatgen, Ewald sums of magnetic dipoles: 1 s on 4 vCPUs (AMD EPYC).", "Together these used 32 vCPU-minutes."]}}